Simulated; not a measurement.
{"subject": "A step of wet etching: the Si–Si bond of Si(OH)–Si across the dimer of a nine-atom cage cut from Si(100) and capped with H, attacked in water by HF, with 3 further water molecules", "context": "The cluster is a free molecule that stands for one site of silicon, with no lattice to hold it. The etchant is met in dilute HF. Clusters and etchants are crossed systematically, so this needn't be a workable etch, and one step's rate isn't a film's etch rate.", "cluster_smiles": "O[Si:1]12[SiH2][SiH]3[SiH2][SiH]([SiH2]1)[SiH2][SiH:2]2[SiH2]3", "etchant_smiles": "[FH:3]", "numbered_atoms": "1 is the centre, 2 leaves it, and 3 or an atom like it attacks. Protons on N, O, S and halogens are free to move, so the names are of the starting forms.", "total_charge": 0, "method": {"search": "A learned potential (OrbMol-v2), with a correction for the solvent that we fitted to DFT, searched at random for the complexes, intermediates and saddles, with protons passing directly or by way of the other molecules. It kept only paths on which the named etchant breaks the named bond, though a water may bind the centre too, and which leave the cluster's other bonds whole. So an attack by another of the molecules, on another bond or on a capping group may be faster. Most of that search ran on a quicker network that we taught to copy the potential, which then refined the lowest. All structures are closed shells, so no path by way of radicals, or of the solid's own electrons and holes, was searched.", "structures_and_vibrations": "B3LYP-D4 in PySCF, in a C-PCM continuum of water with SMD's radii (but at least 2 Å for metals), then converged the lowest candidates, followed each saddle downhill to both its ends by relaxations in short steps, and gave the vibrations, by differences of its forces. Its basis is def2-SVP on H to F, and def2-TZVP on heavier atoms without the main groups' f functions, with diffuse functions on N, chalcogens and halogens. Every structure, vibration and energy here is from DFT or beyond. ", "energies": "Final energies are single points by PySCF, in the def2-TZVPD basis with density fitting, in SMD's continuum of water at 25 °C, with SMD18's radii for Br and I and at least 2 Å for each metal. Elements past Kr have def2's scalar-relativistic core potentials, and there is no other relativity, no spin–orbit coupling and no counterpoise correction. The second continuum is C-PCM, with 1.2 times the van der Waals radii (1.32 Å for H, and at least 2.4 Å for metals) and no surface tensions. The values in a vacuum are on the same structures. There most ions with two or more negative charges don't bind their last electrons, which only the basis holds in. CCSD(T) is a composite estimate of its basis limit in a vacuum, with ωB97M-V's solvation energy added: Hartree–Fock in quadruple zeta, MP2's correlation extrapolated from triple and quadruple zeta (both by PySCF), and Psi4's DLPNO-CCSD(T) less its local MP2 in triple zeta, with its normal cut-offs, but for a tight one on pairs and looser ones on triples. The bases are jun-cc-pV(n+d)Z for H, B to F and Al to Cl, cc-pwCVnZ for the d block, and aug-cc-pwCVnZ less its highest diffuse shell for the heavier p block, with core potentials from Cu on. The d block's outer cores and the heavier p block's d shells are correlated, and other cores are frozen. On 14 small reactions of ours, the local approximation was 0.014 eV (0.6% of their mean size) from canonical CCSD(T) on average, and at most 0.04 eV (3%), and bound every complex a little too weakly. ωB97M-V was repeated in def2-QZVPPD, as a check of the basis. Psi4 repeated ωB97M-V as a second code, with PCMSolver's IEF-PCM on the same spheres, in the median of five tilings. It began from PySCF's orbitals in a small basis, and took from PySCF SMD's surface tensions and any core potentials' integrals.", "charges_and_bond_orders": "Charges, Wiberg's bond orders (both in intrinsic atomic orbitals) and frontier levels are ωB97M-V's in SMD. Atoms are numbered by their lines in that point's own structure, and angles are in degrees.", "free_energies": "A free energy adds to each method's energy the zero-point and thermal terms of a rigid rotor and harmonic oscillator, with Grimme's free-rotor entropy for soft modes, at 1 mol/L. Each state is the lowest arrangement that was found for it, with no symmetry number or entropy of conformers, so values are for one bond. Changes of conformer and of hydrogen bonds, the moves of protons away from an intermediate's centre or within the reactants' and products' complexes, and a metal's uptake of water are all taken to be fast.", "barriers_and_rates": "The barrier is the largest rise in free energy along the path, from the separate reactants, their complex, or any intermediate that is reached before that rise's top. B3LYP-D4, with estimated thermal terms, judges which minima off the path are so reached. But where such a minimum seemed deep enough to raise the barrier, and its way in lay within about 30 kJ/mol of that top, ωB97M-V at 25 °C settles it for all methods. Every method's barrier is along the path that is lowest by ωB97M-V, which needn't be its own lowest. Rates are Eyring's, with no tunnelling or recrossing. The continuum is that of pure water at 25 °C at every temperature, which is a rough stand-in for a hot or concentrated bath, and its own entropy is counted in the energy. Bringing molecules together costs a gas's entropy here, so a barrier from the separate reactants probably grows too fast with temperature, by roughly 15 kJ/mol in 100 K, and these rates give no reliable activation energy."}, "known_errors": "These calculations missed their check against measurements, in every method. On 31 measured rates of molecules in water, ωB97M-V's barriers are 13 kJ/mol (17%) off on average, which is over a hundredfold in rate. It orders 49 of 53 clearly different pairs of molecules' rates rightly, but its differences are about as far off as the measured ones are large. Against 19 etch rates of Si, Ge and their compounds, each taken as one site's barrier, it's 27 kJ/mol (30%) off, and orders only 16 of 21 clear pairs rightly, so it doesn't predict selectivities. Its 22 activation energies are 30 kJ/mol (51%) too low on average. No molecule tested an oxidation, fluoride's attack on Si, or any bond of Si or Ge but Si–O, and nothing tested HfO₂, ZrO₂, a low-k film or any III–V compound but AlN. For Si–Si and Si–H bonds, ωB97M-V's barriers are 4 kJ/mol (5%) off on average against five etch rates of silicon, in baths with no oxidant. In our own tests, three new searches in place of the one, with an earlier and less thorough way of following them up, moved 102 barriers by 4 kJ/mol (6%) on average, 13 of them by over 10, and by at most 26. Converging and vibrating the structures again in a triple-zeta basis on every atom moved 21 smaller cases' barriers by 1.2 kJ/mol (1.4%) on average, and by at most 4. The forces leave out the grid's response. Adding it, on a finer grid, moved 34 structures' free energies by 0.3 kJ/mol on average (0.4% of a typical barrier), and by at most 3.", "separate_reactants": {"about": "The zero of every level is the cluster alone at 1 mol/L, and the etchant together with its waters at 1 mol/L, each in the continuum.", "cluster": {"centre": "Si2", "centre's_charge": 0.56, "centre's_neighbours": [{"atoms": "Si2–Si8", "group": "SiH(Si)(Si), which leaves", "length_ang": 2.385, "bond_order": 0.92, "charge": -0.01}, {"atoms": "Si2–O1", "group": "OH", "length_ang": 1.675, "bond_order": 0.75, "charge": -0.89, "hydrogen_bonds_accepted": 0, "angle_from_the_leaving_atom": 115}, {"atoms": "Si2–Si3", "group": "SiH₂(Si)", "length_ang": 2.351, "bond_order": 0.97, "charge": 0.21, "angle_from_the_leaving_atom": 105}, {"atoms": "Si2–Si10", "group": "SiH₂(Si)", "length_ang": 2.359, "bond_order": 0.94, "charge": 0.19, "angle_from_the_leaving_atom": 104}], "highest_filled_eV": -8.771, "lowest_empty_eV": 0.024}, "etchant_with_its_waters": {"molecules": "HF + 3 H₂O", "highest_filled_eV": -11.694}}, "mechanism": "associative: the centre takes a new group, and the bond breaks afterwards", "lowest_path_found": [{"point": "the reactants' complex", "molecules": "Si₉H₁₄O + HF + 3 H₂O", "free_energy_at_25_C_kJ_per_mol": {"ωB97M-V": 20.2, "PBE0-D3(BJ)": 14.7, "r²SCAN-D4": 16.0, "LC-ωPBE-D3(BJ)": 18.3, "ωB97M-V in C-PCM": 20.8}, "energy_without_thermal_terms_by_ωB97M-V_kJ_per_mol": -32.8, "centre": "Si2", "centre's_charge": 0.54, "centre's_neighbours": [{"atoms": "Si2–Si9", "group": "SiH(Si)(Si), which leaves", "length_ang": 2.386, "bond_order": 0.92, "charge": -0.01}, {"atoms": "Si2–O1", "group": "OH", "length_ang": 1.672, "bond_order": 0.76, "charge": -0.88, "hydrogen_bonds_accepted": 1, "angle_from_the_leaving_atom": 114}, {"atoms": "Si2–Si3", "group": "SiH₂(Si)", "length_ang": 2.352, "bond_order": 0.97, "charge": 0.22, "angle_from_the_leaving_atom": 105}, {"atoms": "Si2–Si7", "group": "SiH₂(Si)", "length_ang": 2.358, "bond_order": 0.95, "charge": 0.2, "angle_from_the_leaving_atom": 104}]}, {"point": "saddle 1", "what": "Between the two ends of its descents, Si2–F11 forms, H29 moves from F11 to O14 and H34 moves from O14 to O12.", "unstable_mode_per_cm": "489i", "that_mode_mostly_changes": ["O12–H34", "O14–H34"], "free_energy_at_25_C_kJ_per_mol": {"ωB97M-V": 51.2, "PBE0-D3(BJ)": 51.7, "r²SCAN-D4": 44.1, "LC-ωPBE-D3(BJ)": 54.6, "ωB97M-V in C-PCM": 61.9}, "energy_without_thermal_terms_by_ωB97M-V_kJ_per_mol": -2.5, "note": "By ωB97M-V, with the thermal terms, it lies under a neighbouring minimum, and so is no barrier from that side.", "centre": "Si2", "centre's_charge": 0.73, "centre's_neighbours": [{"atoms": "Si2–Si9", "group": "SiH(Si)(Si), which leaves", "length_ang": 2.383, "bond_order": 0.9, "charge": -0.01}, {"atoms": "Si2–O1", "group": "OH", "length_ang": 1.708, "bond_order": 0.69, "charge": -0.86, "hydrogen_bonds_accepted": 1, "angle_from_the_leaving_atom": 124}, {"atoms": "Si2–Si3", "group": "SiH₂(Si)", "length_ang": 2.358, "bond_order": 0.93, "charge": 0.19, "angle_from_the_leaving_atom": 108}, {"atoms": "Si2–Si7", "group": "SiH₂(Si)", "length_ang": 2.434, "bond_order": 0.83, "charge": 0.09, "angle_from_the_leaving_atom": 98}, {"atoms": "Si2–F11", "group": "F", "length_ang": 1.994, "bond_order": 0.26, "charge": -0.65, "hydrogen_bonds_accepted": 1, "angle_from_the_leaving_atom": 84}], "other_changing_bonds": [{"atoms": "F11–H29", "length_ang": 1.49, "bond_order": 0.17}, {"atoms": "O12–H34", "length_ang": 1.223, "bond_order": 0.41}, {"atoms": "O14–H34", "length_ang": 1.194, "bond_order": 0.43}]}, {"point": "intermediate 1", "what": "an adduct", "molecules": "Si₉H₁₄OF⁻ + H₃O⁺ + 2 H₂O", "free_energy_at_25_C_kJ_per_mol": {"ωB97M-V": 54.6, "PBE0-D3(BJ)": 55.9, "r²SCAN-D4": 48.7, "LC-ωPBE-D3(BJ)": 60.3, "ωB97M-V in C-PCM": 67.5}, "energy_without_thermal_terms_by_ωB97M-V_kJ_per_mol": -8.0, "centre": "Si2", "centre's_charge": 0.78, "centre's_neighbours": [{"atoms": "Si2–Si9", "group": "SiH(Si)(Si), which leaves", "length_ang": 2.389, "bond_order": 0.89, "charge": -0.03}, {"atoms": "Si2–O1", "group": "OH", "length_ang": 1.718, "bond_order": 0.67, "charge": -0.85, "hydrogen_bonds_accepted": 1, "angle_from_the_leaving_atom": 125}, {"atoms": "Si2–Si3", "group": "SiH₂(Si)", "length_ang": 2.363, "bond_order": 0.92, "charge": 0.18, "angle_from_the_leaving_atom": 108}, {"atoms": "Si2–Si7", "group": "SiH₂(Si)", "length_ang": 2.46, "bond_order": 0.8, "charge": 0.06, "angle_from_the_leaving_atom": 96}, {"atoms": "Si2–F11", "group": "F", "length_ang": 1.879, "bond_order": 0.32, "charge": -0.65, "hydrogen_bonds_accepted": 1, "angle_from_the_leaving_atom": 86}]}, {"point": "saddle 2", "what": "Between the two ends of its descents, Si2–Si9 breaks.", "unstable_mode_per_cm": "63i", "that_mode_mostly_changes": ["Si2–Si9"], "free_energy_at_25_C_kJ_per_mol": {"ωB97M-V": 56.0, "PBE0-D3(BJ)": 62.8, "r²SCAN-D4": 59.0, "LC-ωPBE-D3(BJ)": 77.4, "ωB97M-V in C-PCM": 67.5}, "energy_without_thermal_terms_by_ωB97M-V_kJ_per_mol": 0.5, "centre": "Si2", "centre's_charge": 1.04, "centre's_neighbours": [{"atoms": "Si2–Si9", "group": "SiH(Si)(Si), which leaves", "length_ang": 3.344, "bond_order": 0.2, "charge": -0.4}, {"atoms": "Si2–O1", "group": "OH", "length_ang": 1.69, "bond_order": 0.68, "charge": -0.85, "hydrogen_bonds_accepted": 1, "angle_from_the_leaving_atom": 77}, {"atoms": "Si2–Si3", "group": "SiH₂(Si)", "length_ang": 2.355, "bond_order": 0.94, "charge": 0.18, "angle_from_the_leaving_atom": 81}, {"atoms": "Si2–Si7", "group": "SiH₂(Si)", "length_ang": 2.356, "bond_order": 0.93, "charge": 0.16, "angle_from_the_leaving_atom": 82}, {"atoms": "Si2–F11", "group": "F", "length_ang": 1.678, "bond_order": 0.54, "charge": -0.59, "hydrogen_bonds_accepted": 1, "angle_from_the_leaving_atom": 173}]}, {"point": "intermediate 2", "what": "an intermediate with the bond broken and a new group on the centre", "molecules": "Si₉H₁₄OF⁻ + H₃O⁺ + 2 H₂O", "free_energy_at_25_C_kJ_per_mol": {"ωB97M-V": 49.9, "PBE0-D3(BJ)": 51.5, "r²SCAN-D4": 43.8, "LC-ωPBE-D3(BJ)": 66.8, "ωB97M-V in C-PCM": 60.6}, "energy_without_thermal_terms_by_ωB97M-V_kJ_per_mol": -3.5, "centre": "Si2", "centre's_charge": 1.13, "centre's_neighbours": [{"atoms": "Si2–Si9", "group": "SiH(Si)(Si), which leaves", "length_ang": 4.027, "bond_order": 0, "charge": -0.43}, {"atoms": "Si2–O1", "group": "OH", "length_ang": 1.668, "bond_order": 0.71, "charge": -0.87, "hydrogen_bonds_accepted": 1, "angle_from_the_leaving_atom": 52}, {"atoms": "Si2–Si3", "group": "SiH₂(Si)", "length_ang": 2.355, "bond_order": 0.93, "charge": 0.16, "angle_from_the_leaving_atom": 89}, {"atoms": "Si2–Si7", "group": "SiH₂(Si)", "length_ang": 2.362, "bond_order": 0.92, "charge": 0.14, "angle_from_the_leaving_atom": 81}, {"atoms": "Si2–F11", "group": "F", "length_ang": 1.638, "bond_order": 0.62, "charge": -0.58, "hydrogen_bonds_accepted": 0, "angle_from_the_leaving_atom": 153}]}, {"point": "saddle 3", "what": "Between the two ends of its descents, H15 moves from O1 to Si9 and H33 moves from O13 to O1.", "unstable_mode_per_cm": "967i", "that_mode_mostly_changes": ["O1–H15", "Si9–H15"], "free_energy_at_25_C_kJ_per_mol": {"ωB97M-V": 51.5, "PBE0-D3(BJ)": 48.6, "r²SCAN-D4": 35.0, "LC-ωPBE-D3(BJ)": 62.7, "ωB97M-V in C-PCM": 60.4}, "energy_without_thermal_terms_by_ωB97M-V_kJ_per_mol": 14.6, "centre": "Si2", "centre's_charge": 1.15, "centre's_neighbours": [{"atoms": "Si2–Si9", "group": "SiH(Si)(Si), which leaves", "length_ang": 3.93, "bond_order": 0, "charge": -0.23}, {"atoms": "Si2–O1", "group": "OH", "length_ang": 1.639, "bond_order": 0.79, "charge": -0.93, "hydrogen_bonds_accepted": 1, "angle_from_the_leaving_atom": 48}, {"atoms": "Si2–Si3", "group": "SiH₂(Si)", "length_ang": 2.363, "bond_order": 0.92, "charge": 0.15, "angle_from_the_leaving_atom": 85}, {"atoms": "Si2–Si7", "group": "SiH₂(Si)", "length_ang": 2.361, "bond_order": 0.91, "charge": 0.13, "angle_from_the_leaving_atom": 88}, {"atoms": "Si2–F11", "group": "F", "length_ang": 1.645, "bond_order": 0.6, "charge": -0.59, "hydrogen_bonds_accepted": 0, "angle_from_the_leaving_atom": 154}], "other_changing_bonds": [{"atoms": "O1–H15", "length_ang": 1.223, "bond_order": 0.4}, {"atoms": "O1–H33", "length_ang": 1.468, "bond_order": 0.22}, {"atoms": "Si9–H15", "length_ang": 1.868, "bond_order": 0.5}, {"atoms": "O13–H33", "length_ang": 1.047, "bond_order": 0.61}], "other_imaginary_modes_counted_as_real_per_cm": ["19i"]}, {"point": "the products' complex", "molecules": "Si₉H₁₅OF + 3 H₂O", "free_energy_at_25_C_kJ_per_mol": {"ωB97M-V": -87.4, "PBE0-D3(BJ)": -65.0, "r²SCAN-D4": -80.9, "LC-ωPBE-D3(BJ)": -73.4, "ωB97M-V in C-PCM": -87.4}, "energy_without_thermal_terms_by_ωB97M-V_kJ_per_mol": -134.4, "centre": "Si2", "centre's_charge": 1.14, "centre's_neighbours": [{"atoms": "Si2–Si9", "group": "SiH₂(Si)(Si), which leaves", "length_ang": 4.636, "bond_order": 0, "charge": 0.22}, {"atoms": "Si2–O1", "group": "OH", "length_ang": 1.636, "bond_order": 0.81, "charge": -0.89, "hydrogen_bonds_accepted": 1}, {"atoms": "Si2–Si3", "group": "SiH₂(Si)", "length_ang": 2.349, "bond_order": 0.94, "charge": 0.17}, {"atoms": "Si2–Si7", "group": "SiH₂(Si)", "length_ang": 2.358, "bond_order": 0.93, "charge": 0.15}, {"atoms": "Si2–F11", "group": "F", "length_ang": 1.644, "bond_order": 0.59, "charge": -0.59, "hydrogen_bonds_accepted": 0}]}], "barrier": {"at_25_C_kJ_per_mol": {"ωB97M-V": 56.0, "PBE0-D3(BJ)": 62.8, "r²SCAN-D4": 59.0, "LC-ωPBE-D3(BJ)": 77.4, "ωB97M-V in C-PCM": 67.5}, "range_over_the_methods_kJ_per_mol": 21.4, "that_range_as_percent_of_ωB97M-V's_barrier": 38, "by_ωB97M-V_it_runs": "from the separate reactants to saddle 2", "its_parts_by_ωB97M-V_kJ_per_mol": {"energy_in_a_vacuum": 39.4, "the_continuum": -38.9, "zero_point_energy": 6.3, "thermal_enthalpy": 1.1, "minus_T_times_entropy": 48.2}, "the_same_rise_by_the_structures'_B3LYP-D4_kJ_per_mol": 72.5, "the_same_rise_in_repeats_kJ_per_mol": {"ωB97M-V/def2-QZVPPD": 55.0, "ωB97M-V by Psi4": 55.7}}, "rates": [{"celsius": 25, "barrier_by_ωB97M-V_kJ_per_mol": 56.0, "log10_of_the_rate_per_second_with_1_mol_per_L_of_etchant": {"ωB97M-V": 3.0, "PBE0-D3(BJ)": 1.8, "r²SCAN-D4": 2.5, "LC-ωPBE-D3(BJ)": -0.8, "ωB97M-V in C-PCM": 1.0}, "log10_of_the_dilute_rate_constant_from_the_separate_reactants_by_ωB97M-V_L_per_mol_s": 3.0}, {"celsius": 80, "barrier_by_ωB97M-V_kJ_per_mol": 65.9, "log10_of_the_rate_per_second_with_1_mol_per_L_of_etchant": {"ωB97M-V": 3.1, "PBE0-D3(BJ)": 2.1, "r²SCAN-D4": 2.7, "LC-ωPBE-D3(BJ)": 0.0, "ωB97M-V in C-PCM": 1.3}}], "net_reaction": {"about": "That bond's reaction with the neutral reagent, between separate molecules in the continuum with no explicit water, each at 1 mol/L but for water, which is pure. Against eight measured equilibria, ωB97M-V's net reactions are 28 kJ/mol (109%) too favourable for the four in which HF replaces a borate's OH, and 6 (47%) off on average for the rest. Against the NBS tables (Wagman et al., J. Phys. Chem. Ref. Data 11, Suppl. 2, 1982), ωB97M-V in SMD hydrates a lone HF 14 kJ/mol (43%) too weakly, and a water 4 kJ/mol (16%) too strongly, which by itself makes the side with HF too high.", "smiles": "F + O[Si]12[SiH2][SiH]3[SiH2][SiH]([SiH2][SiH]1[SiH2]3)[SiH2]2 >> O[Si]1(F)[SiH2][SiH]2[SiH2][SiH2][SiH2][SiH]([SiH2]2)[SiH2]1", "free_energy_at_25_C_kJ_per_mol": {"ωB97M-V": -107.1, "PBE0-D3(BJ)": -84.9, "r²SCAN-D4": -102.9, "LC-ωPBE-D3(BJ)": -94.4, "CCSD(T)": -96.8, "ωB97M-V in C-PCM": -107.3}, "energy_without_thermal_terms_by_ωB97M-V_kJ_per_mol": -138.5}, "other_saddles_or_held_points": {"about": "These are the structures' own B3LYP-D4 energies, with no thermal terms, above the reactants' complex. None is on the paths above.", "list": [{"between": ["the reactants' complex", "an adduct"], "is_a_saddle": true, "energy_kJ_per_mol": 59.4, "changing_bonds_ang": ["O–H 1.58", "Si–F 1.94", "F–H 1.50", "O–H 1.19", "O–H 1.23"]}, {"between": ["the products' complex", "intermediate 1"], "is_a_saddle": true, "energy_kJ_per_mol": 68.7, "changing_bonds_ang": ["Si–Si 3.12", "Si–H 2.78"]}, {"between": ["intermediate 2", "an adduct"], "is_a_saddle": true, "energy_kJ_per_mol": 71.1, "changing_bonds_ang": ["O–H 1.18", "Si–Si 2.92", "O–H 1.24"]}, {"between": ["the products' complex", "an adduct"], "is_a_saddle": true, "energy_kJ_per_mol": 72.8, "changing_bonds_ang": ["O–H 1.42", "Si–Si 3.32", "O–H 1.06"]}]}, "starts_in_the_search": 9308, "series": ["A bond across the dimer of a nine-atom cage cut from Si(100) and capped with H, in which what changes is the centre's groups", "Si–Si bonds of a centre with OH in cages cut from silicon, in which what changes is the site", "Si(OH)–Si across the dimer of a nine-atom cage cut from Si(100) and capped with H with each etchant"], "structures_ang": {"the separate cluster": ["O 1.632 2.404 2.066", "Si 0.720 1.364 1.121", "Si -0.657 0.031 2.483", "Si -0.992 -1.826 1.080", "Si -2.160 -1.159 -0.849", "Si -1.082 0.624 -1.941", "Si 1.153 0.042 -2.372", "Si 1.981 -0.185 -0.182", "Si 1.240 -2.302 0.526", "Si -0.736 2.389 -0.426", "H 2.243 3.008 1.614", "H 0.052 -0.396 3.721", "H -1.915 0.724 2.873", "H -1.702 -2.949 1.753", "H -3.542 -0.747 -0.473", "H -2.273 -2.315 -1.782", "H -1.847 1.025 -3.154", "H 1.828 1.151 -3.103", "H 1.306 -1.205 -3.169", "H 3.453 0.009 -0.069", "H 1.387 -3.340 -0.531", "H 1.971 -2.763 1.740", "H -0.075 3.524 -1.130", "H -1.987 2.892 0.205"], "the reactants' complex": ["O 1.684 -0.832 -1.400", "Si 1.027 -0.421 0.082", "Si 2.216 1.341 1.087", "Si 0.558 2.241 2.489", "Si -0.065 0.645 4.102", "Si -0.722 -1.386 3.111", "Si 0.976 -2.154 1.679", "Si -2.404 -0.972 1.524", "Si -1.229 0.348 -0.028", "Si -1.176 2.498 0.924", "F -1.399 -1.404 -4.192", "O 0.373 -2.778 -2.643", "O 1.611 1.215 -3.217", "O -0.865 0.936 -4.134", "H 1.223 -1.582 -1.880", "H 2.632 2.359 0.082", "H 3.427 0.871 1.812", "H 0.971 3.510 3.151", "H 1.082 0.400 5.021", "H -1.189 1.182 4.918", "H -1.108 -2.370 4.161", "H 2.286 -2.359 2.354", "H 0.559 -3.446 1.063", "H -3.597 -0.277 2.080", "H -2.851 -2.259 0.921", "H -1.805 0.313 -1.400", "H -0.797 3.534 -0.077", "H -2.477 2.889 1.531", "H -1.174 -0.394 -4.156", "H -0.312 -2.335 -3.191", "H -0.121 -3.309 -1.999", "H 1.736 0.459 -2.593", "H 2.289 1.102 -3.901", "H 0.074 1.058 -3.799", "H -1.434 1.379 -3.484"], "saddle 1": ["O 0.094 1.277 2.247", "Si 0.491 0.854 0.640", "Si 2.167 1.890 -0.655", "Si 1.974 0.717 -2.689", "Si 0.016 1.419 -3.786", "Si -1.839 1.227 -2.358", "Si -1.344 2.173 -0.264", "Si -2.033 -1.004 -1.660", "Si -0.075 -1.223 -0.383", "Si 1.649 -1.490 -1.961", "F 1.951 -0.204 1.491", "O -0.882 -2.366 3.402", "O -2.120 -0.099 3.070", "O 1.493 -1.957 3.227", "H 0.746 0.968 2.896", "H 3.558 1.760 -0.136", "H 1.915 3.344 -0.874", "H 3.151 0.885 -3.591", "H -0.188 0.610 -5.023", "H 0.174 2.838 -4.217", "H -3.061 1.742 -3.043", "H -1.094 3.644 -0.391", "H -2.609 2.058 0.533", "H -2.117 -2.002 -2.765", "H -3.261 -1.160 -0.827", "H -0.124 -2.376 0.561", "H 2.893 -2.005 -1.319", "H 1.304 -2.419 -3.074", "H 1.691 -1.242 2.528", "H -1.130 -2.971 2.683", "H -1.401 -1.506 3.245", "H -2.750 -0.109 2.332", "H -1.384 0.493 2.773", "H 0.317 -2.141 3.310", "H 1.827 -1.626 4.078"], "intermediate 1": ["O -2.245 1.352 0.154", "Si -1.195 -0.002 0.285", "Si -1.691 -2.033 1.385", "Si 0.370 -3.170 1.256", "Si 1.872 -2.216 2.792", "Si 1.990 0.105 2.470", "Si -0.173 1.006 2.283", "Si 2.687 0.530 0.271", "Si 0.843 -0.289 -0.929", "Si 1.099 -2.627 -0.908", "F -2.055 -0.653 -1.252", "O -2.179 0.869 -3.392", "O -0.583 2.772 -3.064", "O -0.952 3.544 -0.715", "H -0.694 3.109 -2.065", "H -2.747 -2.873 0.746", "H -2.087 -1.853 2.813", "H 0.258 -4.639 1.498", "H 3.217 -2.843 2.642", "H 1.411 -2.510 4.181", "H 2.885 0.716 3.498", "H 0.044 2.488 2.163", "H -0.919 0.840 3.573", "H 3.968 -0.122 -0.124", "H 2.862 2.000 0.079", "H 0.799 0.223 -2.331", "H 0.211 -3.272 -1.918", "H 2.491 -3.089 -1.182", "H -1.441 2.783 -0.298", "H -2.129 0.245 -2.620", "H -2.925 1.246 -0.531", "H 0.327 2.439 -3.162", "H -1.235 1.953 -3.212", "H -1.956 0.342 -4.176", "H -0.127 3.632 -0.210"], "saddle 2": ["O -0.838 -1.951 -0.518", "Si 0.140 -1.096 0.565", "Si 2.455 -1.489 0.384", "Si 3.671 0.408 -0.272", "Si 2.956 2.260 0.979", "Si 0.725 2.789 0.477", "Si -0.660 1.032 1.182", "Si 0.348 2.758 -1.834", "Si 0.688 0.483 -2.330", "Si 3.030 0.609 -2.515", "F -0.273 -2.018 1.906", "O -4.571 -0.227 -0.167", "O -3.311 -2.449 0.121", "O -2.857 -2.864 2.605", "H -0.735 -1.583 -1.418", "H 2.654 -2.580 -0.613", "H 2.919 -2.018 1.702", "H 5.123 0.168 -0.012", "H 3.822 3.431 0.656", "H 3.114 1.997 2.440", "H 0.338 4.039 1.198", "H -2.014 1.202 0.578", "H -0.852 1.031 2.664", "H 1.172 3.798 -2.529", "H -1.074 3.187 -2.023", "H 0.269 0.424 -3.787", "H 3.622 -0.572 -3.219", "H 3.662 1.808 -3.151", "H -1.903 -2.653 2.593", "H -5.326 -0.135 0.438", "H -3.970 0.500 0.069", "H -3.832 -1.570 0.027", "H -2.365 -2.269 -0.201", "H -2.913 -3.793 2.881", "H -3.214 -2.655 1.124"], "intermediate 2": ["O -0.463 -1.999 -0.239", "Si 0.384 -1.489 1.104", "Si 2.707 -1.609 0.733", "Si 3.405 0.261 -0.503", "Si 2.861 2.153 0.775", "Si 0.530 2.424 0.786", "Si -0.413 0.585 1.907", "Si -0.228 2.547 -1.436", "Si -0.009 0.420 -2.420", "Si 2.340 0.351 -2.599", "F -0.033 -2.631 2.201", "O -3.304 -0.150 -1.433", "O -3.056 -2.301 -0.089", "O -3.734 -1.977 2.365", "H -0.437 -1.355 -1.019", "H 3.016 -2.891 0.040", "H 3.376 -1.625 2.065", "H 4.890 0.172 -0.643", "H 3.489 3.363 0.169", "H 3.399 2.022 2.160", "H 0.186 3.640 1.585", "H -1.901 0.579 1.811", "H -0.054 0.646 3.353", "H 0.488 3.710 -2.054", "H -1.662 2.972 -1.363", "H -0.331 0.756 -3.863", "H 2.793 -0.872 -3.335", "H 2.986 1.493 -3.323", "H -3.332 -1.163 2.712", "H -3.505 0.631 -0.890", "H -2.353 -0.049 -1.675", "H -3.274 -1.429 -0.596", "H -2.045 -2.323 -0.110", "H -3.328 -2.175 0.894", "H -3.390 -2.687 2.932"], "saddle 3": ["O -0.461 -1.893 -0.256", "Si 0.388 -1.582 1.110", "Si 2.719 -1.679 0.731", "Si 3.503 0.238 -0.384", "Si 2.846 2.124 0.849", "Si 0.503 2.276 0.863", "Si -0.312 0.446 2.095", "Si -0.300 2.252 -1.347", "Si 0.260 0.213 -2.383", "Si 2.601 0.373 -2.551", "F 0.011 -2.788 2.163", "O -3.791 0.322 -1.247", "O -2.976 -1.926 -0.251", "O -3.707 -2.004 2.237", "H -0.213 -1.144 -1.190", "H 3.042 -2.912 -0.043", "H 3.394 -1.785 2.056", "H 4.995 0.170 -0.407", "H 3.422 3.349 0.222", "H 3.370 2.051 2.243", "H 0.099 3.527 1.573", "H -1.802 0.471 2.164", "H 0.208 0.528 3.491", "H 0.169 3.510 -2.006", "H -1.789 2.406 -1.246", "H -0.242 0.369 -3.798", "H 3.168 -0.768 -3.333", "H 3.152 1.610 -3.187", "H -3.272 -1.282 2.720", "H -3.117 1.022 -1.187", "H -3.980 0.242 -2.196", "H -3.286 -1.039 -0.645", "H -1.929 -1.927 -0.253", "H -3.274 -1.958 0.722", "H -3.398 -2.816 2.672"], "the products' complex": ["O -0.597 -1.708 0.745", "Si -0.015 -1.012 2.107", "Si 2.310 -0.826 1.827", "Si 2.809 0.947 0.371", "Si 1.869 2.918 1.233", "Si -0.474 2.764 1.233", "Si -1.159 0.988 2.611", "Si -1.209 2.575 -0.989", "Si -0.254 0.778 -2.163", "Si 2.066 0.582 -1.830", "F -0.294 -2.041 3.358", "O -2.256 -3.173 -2.292", "O -3.041 -1.631 -0.177", "O 0.333 -3.264 -1.317", "H -0.928 -0.482 -1.775", "H 2.849 -2.114 1.308", "H 2.935 -0.549 3.150", "H 4.294 1.094 0.324", "H 2.284 4.079 0.396", "H 2.369 3.147 2.617", "H -1.045 4.021 1.800", "H -2.626 0.760 2.488", "H -0.860 1.351 4.025", "H -0.828 3.838 -1.684", "H -2.694 2.467 -1.032", "H -0.492 0.986 -3.620", "H 2.512 -0.765 -2.290", "H 2.738 1.596 -2.691", "H 0.131 -2.682 -0.548", "H -1.298 -3.222 -2.051", "H -2.280 -2.688 -3.131", "H -3.683 -2.126 0.354", "H -1.565 -1.647 0.470", "H -2.870 -2.193 -0.977", "H 0.972 -2.767 -1.849"]}, "run_times": ["search by a learned potential (OrbMol-v2) plus a model of solvation (35 atoms): 758 s on 32 vCPUs (AMD EPYC).", "convergence of saddles, with the descents to their ends, by B3LYP-D4 in C-PCM water, in PySCF, 8 runs (35 atoms): 1,016 to 2,477 s each on 16 vCPUs (AMD EPYC, Intel Xeon).", "relaxation of the lowest candidates by B3LYP-D4 in C-PCM water, in PySCF, 6 runs (24 to 35 atoms): 134 to 1,955 s each on 16 vCPUs (AMD EPYC).", "vibrations by B3LYP-D4 in C-PCM water, in PySCF, 16 runs (24 to 35 atoms): 649 to 1,302 s each on 32 vCPUs (AMD EPYC, Intel Xeon).", "def2-TZVPD single points in PySCF, in four functionals in SMD water, and in ωB97M-V also in C-PCM and a vacuum, 12 runs (26 to 35 atoms): 692 to 2,265 s each on 8 vCPUs (AMD EPYC, Intel Xeon).", "search by a learned potential (OrbMol-v2) plus a model of solvation, 3 runs (11 to 26 atoms): 40 to 658 s each on 16 vCPUs (AMD EPYC).", "relaxation of the lowest candidates by B3LYP-D4 in C-PCM water, in PySCF, 2 runs (2 to 11 atoms): 12 to 117 s each on 4 vCPUs (AMD EPYC).", "vibrations by B3LYP-D4 in C-PCM water, in PySCF, 2 runs (2 to 11 atoms): 7 to 113 s each on 4 vCPUs (AMD EPYC).", "search by a learned potential (OrbMol-v2) plus a model of solvation (2 atoms): 11 s on 4 vCPUs (AMD EPYC).", "ωB97M-V/def2-QZVPPD single point in SMD water, in PySCF, 7 runs (35 atoms): 445 to 563 s each on 32 vCPUs (AMD EPYC, Intel Xeon).", "def2-TZVPD single points in PySCF, in four functionals in SMD water, and in ωB97M-V also in C-PCM and a vacuum, 3 runs (2 to 24 atoms): 11 to 795 s each on 4 vCPUs (AMD EPYC).", "ωB97M-V/def2-QZVPPD single point in SMD water, in PySCF (24 atoms): 227 s on 16 vCPUs (Intel Xeon).", "ωB97M-V/def2-QZVPPD single point in SMD water, in PySCF (11 atoms): 45 s on 4 vCPUs (Intel Xeon)."]}